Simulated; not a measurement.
{"formula": "NdVO4", "space_group": "I4_1/amd", "property": "a U for most anions' p and metals' d shells, and the gap", "method": {"name": "ACBN0, starting from the crystal as relaxed in r²SCAN", "program": "Octopus 16.4; Quantum ESPRESSO 7.5", "run_in": "PBEsol+U by ACBN0", "as_run": ["Octopus calculated a U, less its J, for each shell below, from its own orbitals and occupations by ACBN0, self-consistently in PBEsol, without spin or spin–orbit coupling and with no atom moved."], "by_quantity": ["band gap: PBEsol with ACBN0's U's"], "in_general": "ACBN0 gives most anions' p shells and most metals' filled or filling d shells a U, from their Hartree–Fock energy, self-consistently in PBEsol without spin–orbit coupling. Its orbitals aren't orthogonalised, which can change gaps by 1 eV. A magnet starts from its ground state's order, and its orbitals' states aren't searched. On 67 crystals, four magnetic, our tests missed measured gaps by 0.5 eV on average, and by up to 2.4. Octopus calculates the U's and the bands, and Quantum ESPRESSO checks the gap with the same U's. Our own scripts read the gaps from them.", "caveats": ["Our PAW files hold the 4f electrons of Nd in the core, as those of a trivalent ion, so its 4f moments and levels are left out unless a method treats that shell by name."]}, "notes": ["Octopus calculated a U, less its J, for each shell below, from its own orbitals and occupations by ACBN0, self-consistently in PBEsol, without spin or spin–orbit coupling and with no atom moved.", "Hubbard U: V 3d 0.61 and O 2p 7.72 eV. No other shell gets one. A state counts towards a U by its share on that shell, so the U is smaller, often by half, where the shell's band mixes with another.", "The band edges were sought on the k-mesh, and at the ground state's own edges and nearest valleys.", "The 4f electrons of Nd are held in the core, so their levels are left out of the gap.", "The pseudopotential of Nd was made with PBE."], "structure": {"origin_choice": 2, "cell": {"a": 7.362, "c": 6.437}, "sites": [["Nd", "4a", 0, 0.75, 0.125], ["V", "4b", 0, 0.25, 0.375], ["O", "16h", 0, 0.0708, 0.2062]], "relaxed_in": "r²SCAN", "starting_structure": "a measured one from the Crystallography Open Database"}, "values": {"band_gap_by_ACBN0_in_eV": 3.92, "mean_U_of_the_most_electronegative_anion's_p_shell_by_ACBN0_in_eV": 7.7}, "notes_on_the_results": {"notes": ["Band gap: those U's give 3.92 eV (Quantum ESPRESSO, which checks it, gives 3.95 eV). It is indirect, and the least direct one is 3.97 eV. In plain PBEsol, on the same structure, the gap is 2.98 eV."]}, "run_times": {"this_calculation": ["Octopus, PBEsol ACBN0 self-consistent DFT+U ground state with a second run without U (12 atoms, 4×4×4 k-mesh, 36×36×36 real-space grid): 22 min on 16 vCPUs (AMD EPYC)."]}}